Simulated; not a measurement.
{"formula": "Ti4C2SeS", "space_group": "P-6m2", "property": "Bader charges", "method": {"name": "r²SCAN, with Bader's analysis of the density", "program": "our DFT code", "known_error": "In our tests on over 100 crystals, our DFT code's and VASP's mean charges of an element differed by 0.01 e in the median, and by about 0.3 e at most, in perchlorates, where our DFT code's match a calculation with all the electrons."}, "notes": ["A Bader charge is not an oxidation state: in a salt it's usually smaller, and in an alloy it also counts how the atoms share the space.", "Our own script averages the atoms' charges, and gives any maximum of the density on a bond between two like atoms of a non-metal or metalloid to those atoms.", "Electrons between the atoms, as in an electride, count as an atom's unless the density has a maximum there."], "structure": {"cell": {"a": 3.233, "c": 11.431}, "sites": [["Ti", "2g", 0, 0, 0.3522], ["Ti", "2h", "1/3", "2/3", 0.1601], ["C", "2i", "2/3", "1/3", 0.2556], ["Se", "1a", 0, 0, 0], ["S", "1d", "1/3", "2/3", 0.5]], "relaxed_in": "r²SCAN", "starting_structure": "a calculated one from the Open Quantum Materials Database"}, "values": {"mean_charges_e": {"Ti": 1.63, "C": -2.04, "Se": -1.16, "S": -1.29}, "mean_basin_volumes_Å3": {"Ti": 8.8, "C": 13.8, "Se": 21.2, "S": 19.3}}, "ground_state": {"method": "r²SCAN", "program": "our DFT code", "energy_above_hull_meV_per_atom": 3, "magnetic_order": "none"}, "run_times": {"this_property": ["Our DFT code, r²SCAN single point with Bader charges (8 atoms, 1,125 k-points): 22 s on 4 vCPUs (AMD EPYC)."]}}